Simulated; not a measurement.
{"formula": "NbW2Mo", "space_group": "Immm", "property": "orbital make-up of the electronic states", "method": {"name": "r²SCAN, with Löwdin's projections of the states", "program": "our DFT code", "known_error": "In our tests on 61 crystals, our DFT code and VASP agreed within 0.05 eV on a centre and 1 point on a share nine times in ten, but another choice of orbitals often changes a share by 10 to 60% of itself, and typically moves a centre by 0.1 eV, or by 0.3 for an early metal's d and 0.7 for a metal's p."}, "notes": ["Our DFT code projects the states on free atoms' orbitals, made orthogonal by Löwdin's method, and our own script averages over energy, so counts and shares are approximate.", "A shell's centre is the mean energy of the middle 80% of its filled states, over all its element's atoms, and its marks are the means around their 10% and 90% points. Its count includes its share of the bonds, so a formally empty shell has one too.", "Energies are from the Fermi level, and states are counted down to −17 eV. A shell may have gaps between its marks, so its centre is a mean and needn't be a level. Weight in a distant band can pull a mark far out, and the centre too.", "Densities of states are of both spins, and are converged to about 5%, except beside narrow peaks and in dips. Those at the Fermi level are averaged over about 0.1 eV, so beside a steep edge they take in its tail.", "The rest of the states lies in shells that aren't named, such as most elements' outer s, or in no orbital, as between the atoms. Most metals' empty p shells aren't projected on, so their neighbours' counts and shares take in part of that weight.", "These states are calculated without spin–orbit coupling, which would split W 5d."], "caution": "The crystal's structure or ground state is in some doubt; see the notes after the results.", "structure": {"cell": {"a": 3.189, "b": 4.499, "c": 9.075}, "sites": [["Nb", "2a", 0, 0, 0], ["W", "4j", 0.5, 0, 0.2534], ["Mo", "2c", 0.5, 0.5, 0]], "relaxed_in": "r²SCAN", "starting_structure": "a calculated one, made by putting other elements into a structure from the Materials Project or the Crystallography Open Database and relaxing it with the learned potential PET-OMat"}, "values": {"filled_shells": {"Nb 4d": {"electrons_per_atom": 4.2, "centre_eV": -2.53, "lower_mark_eV": -4.7, "upper_mark_eV": -0.8}, "W 5d": {"electrons_per_atom": 4.9, "centre_eV": -2.67, "lower_mark_eV": -4.6, "upper_mark_eV": -1.0}, "Mo 4d": {"electrons_per_atom": 5.2, "centre_eV": -2.57, "lower_mark_eV": -4.6, "upper_mark_eV": -1.0}}, "states_at_the_fermi_level_per_eV_per_atom": 0.4, "mean_states_per_eV_per_atom_in_ranges_from_the_fermi_level": {"−1.5 to 0 eV": 0.89, "−0.3 to 0 eV": 0.42, "0 to 0.3 eV": 0.41, "0 to 1.5 eV": 0.56}, "shares_at_the_fermi_level_percent": {"W 5d": 39, "Nb 4d": 21, "Mo 4d": 19, "the rest": 21}, "states_at_the_fermi_level_per_eV_per_atom_of_its_element": {"Nb 4d": 0.34, "W 5d": 0.31, "Mo 4d": 0.31}}, "ground_state": {"method": "r²SCAN", "program": "our DFT code", "energy_above_hull_meV_per_atom": 9, "magnetic_order": "none"}, "notes_on_the_results": {"notes": ["Within 1.5 eV of the Fermi level the density of states, per eV and atom and averaged over about 0.1 eV, is highest (1.64) at the lower end of that range. Within 1.5 eV of the Fermi level it is lowest (0.39) at −0.05 eV.", "The remaining notes are on the crystal's structure and ground state.", "Another structure of this formula, one from OQMD in space group F-43m, lies 8 meV per atom below the crystal."]}, "run_times": {"this_property": ["Our DFT code, r²SCAN single point with density of states (4 atoms, 12×12×12 k-mesh, 22×22×22 k-mesh for the density of states): 25 s on 16 vCPUs (AMD EPYC)."]}}